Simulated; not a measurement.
{"formula": "BaYNiO4", "space_group": "I4mm", "property": "plasma frequency and Fermi velocity", "method": {"name": "r²SCAN+U (U = 2.4 eV on Ni)", "program": "The DFT code and BoltzTraP2 26.3.1", "known_error": "In our tests on 28 metals, its plasma frequencies missed the measured ones by 13% in the median and were mostly too high, most of all in the magnets Fe and FeSn, at 1.7 and 2.6 times the measured."}, "notes": ["BoltzTraP2 interpolated the bands from 525 irreducible k-points. The sums over the Fermi surface are at 300 K, without spin–orbit coupling. The plasma frequency is Drude's, unscreened. All electrons are taken to have one mean free path λ, which isn't calculated. Correlations that make electrons heavier are left out.", "These figures depend on the U, and this method can leave a real Mott insulator metallic.", "These are the figures of the magnetic order that is given, and can change much with that order.", "The remaining notes are on the crystal's structure and ground state.", "r²SCAN+U can choose the wrong magnetic order, or give one to a crystal that really has none."], "caution": "The crystal's structure or ground state is in some doubt; see the notes after the results.", "structure": {"cell": {"a": 3.811, "c": 12.698}, "sites": [["Ba", "2a", 0, 0, 0], ["Y", "2a", 0, 0, 0.2811], ["Ni", "2a", 0, 0, 0.6521], ["O", "2a", 0, 0, 0.4565], ["O", "2a", 0, 0, 0.8042], ["O", "4b", 0, 0.5, 0.1646]], "relaxed_in": "r²SCAN+U (U = 2.4 eV on Ni)", "starting_structure": "a guess, made by putting other elements into a known structure and scaling its cell"}, "values": {"plasma_frequency_eV": 1.84, "rms_fermi_velocity_1e5_m_per_s": 3.38, "resistivity_times_mean_free_path_1e-16_ohm_m2": 53.2, "lowest_plasma_frequency_eV": 0.68, "highest_plasma_frequency_eV": 2.2, "resistivity_times_mean_free_path_along_best_axis_1e-16_ohm_m2": 37.6, "resistivity_times_mean_free_path_along_worst_axis_1e-16_ohm_m2": 309, "spin_polarisation_of_current_percent": 100}, "ground_state": {"method": "r²SCAN+U", "program": "dft", "energy_above_hull_meV_per_atom": 122, "magnetic_order": "ferromagnetic", "kind_of_order_is_decided_in_this_method": false}, "notes_on_the_results": {"notes": ["The plasma frequency is 2.20 eV in the ab plane and 0.68 along c, with a root mean square of 1.84.", "The resistivity times λ is 37.6 × 10⁻¹⁶ Ω m² in the ab plane and 309 along c, with a harmonic mean of 53.2.", "The mean plasma frequency is 1.84 eV for the majority spin and 0.00 eV for the minority spin, which add in squares. In these sums the two spins have 0.15 and 0.00 states per eV and atom. With one relaxation time, the current's spin polarisation is 100%, in favour of the majority spin.", "The remaining notes are on the crystal's structure and ground state.", "The magnetic order is undecided, since the lowest states are too close to rank with confidence.", "The Ni ions lie on a symmetry axis and, by a rough count from the net moment, may have their d level partly filled, and no run started from a Jahn–Teller distortion that alternates from ion to ion. So r²SCAN+U could have missed a gap that needs such a distortion, or an order of the orbitals or charges.", "The crystal comes out as a metal with its U, which suits insulators: a U favours moments, and an order of charges or orbitals that would open a gap can be missed."]}, "run_times": {"this_property": ["r²SCAN+U single point with band energies, 5 runs (7 atoms, 972 k-points, spin-polarised): from 11 s (bands at 87 k-points) to 28 s (bands at 320 k-points) on 16 vCPUs (AMD EPYC), summing to 99 s.", "BoltzTraP2, band interpolation and Boltzmann transport, 3 runs (7 atoms, 4 bands): from 4 s (87 irreducible k-points) to 5 s (525 irreducible k-points) on 4 vCPUs (AMD EPYC), summing to 13 s.", "Together these used 27 vCPU-minutes."]}}